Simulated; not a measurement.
{"material": "amorphous Ge₀.₇Si₀.₃O₂ on monolayer WS₂", "family": "amorphous insulators on monolayer channels", "design": {"channel": "WS2", "host": "Ge", "guest": "Si", "share": 0.3, "nitrogen": 0}, "what": "one periodic stack of amorphous Ge₀.₇Si₀.₃O₂ and monolayer WS₂, with two interfaces", "formula": "W12Ge30H8O90S24Si13", "method": "A stack is periodic, with one perfect trigonal prismatic sheet of 12 formula units between the two faces of a film of the insulator. The film was melted and quenched alone by the learned potential PET-MAD, with every mass set to 25 u, and four hydrogens on each face, which extra anions balance (two H₂O in an oxide). Restraints kept it within 21 Å, the anions apart, and each hydrogen on an anion near its face. That potential, with D3's dispersion, laid the sheet on the film and set the stack's height. Then r²SCAN+rVV10 relaxed its atoms for up to about eight steps at Γ, and r²SCAN at one other k-point lined up the sheet and the film's middle by the potentials at their atoms. The insulator's edges are medians over 6 cells of the glass alone, which PET-MAD quenched and r²SCAN relaxed. They are from PBE0 with 1/ε∞ of exact exchange, in one snapshot of PET-MAD's zero-point and 300 K vibrations. The sheet is cut from the 2H crystal, as r²SCAN+rVV10 relaxes that. Its edges are the free sheet's in HSE06, each moved as spin–orbit coupling moves r²SCAN's. The code is our DFT code, but for the crystal, the spin–orbit shifts and the glass's ε∞, which are VASP's.", "check_against_measurements": {"summary": "This method failed its check, against 20 barriers for holes by photoemission on MoS₂ and WS₂ of one or more layers. A change of insulator was 1.31 eV off (root mean square), where 0.5 was allowed and predicting no change gives 1.28. The values were 1.0 eV off, and the worst, one each of TiO₂ and ZnO, 2.5 eV. Three changes of channel on silica were 0.95 eV off, against 0.57. Six conduction edges by internal photoemission were from 0.4 eV too low to 1.4 eV too high. These figures are from before hydrogen was tethered to the anions in the melt. The channel's gap, which the barrier for electrons subtracts, is unchecked, as are the density, the permittivity and the bonds.", "properties": {}}, "caveats": ["The barriers rest on the dipoles of the film's faces, which the potential and the assumed amount of hydrogen set, and the standard errors leave that out. The potential feels no long-range field, and nothing keeps a film unpolarised. So a stack's barriers are for the film's middle, between faces whose own can differ by 2 eV. An insulator that is grown on a sheet may meet it quite differently, and its screening of the sheet's gap isn't included.", "A stack has a gap if r²SCAN gives it over 0.3 eV at its one k-point. The others are averaged in, and the mean is unsound if they are the majority.", "By our own rule, a cell is partly crystallised if its cations' strongest Bragg peak is over half a perfect crystal's. Glassy ones have 0.15 to 0.4 of it, and some lie between.", "The hybrid's gaps of these glasses can miss those of real films by about 2 eV either way. Silica's is 9.9 eV against a measured 8.9 (Afanas'ev and Stesmans, 2000).", "The quick quench leaves defects in some films, such as molecules of water, or silicon with under four anions."], "this_stack": {"electron_barrier_ev": 0.522, "hole_barrier_ev": 4.836, "r2scan_gap_at_one_k_point_ev": 1.478}, "mean_of_all_stacks": {"electron_barrier_ev": 1.052, "hole_barrier_ev": 4.305, "percent_with_a_gap": 81.25}, "partly_crystallised": false, "strongest_bragg_peak_of_the_cations": 0.243, "closest_pair_across_without_hydrogen": {"atoms": "S–O", "angstrom": 2.99}, "hydrogens_on_no_anion": 0, "oxygens_with_two_or_more_hydrogens": 1, "silicons_with_under_four_anions": 0, "quench_ps": 13.8, "structure_from_learned_potential": {"lattice_angstrom": [[10.97, 0.0, 0.0], [-5.485, 9.5, 0.0], [0.0, 0.0, 27.613]], "sites_fractional": [["W", 0.1455, 0.681, 0.0693], ["S", 0.8122, 0.3477, 0.0133], ["S", 0.8133, 0.3486, 0.1266], ["W", 0.3117, 0.0134, 0.0695], ["S", 0.9779, 0.6805, 0.0129], ["S", 0.9797, 0.6832, 0.1252], ["W", 0.1448, 0.1803, 0.0694], ["S", 0.8104, 0.8461, 0.0126], ["S", 0.8129, 0.8482, 0.1264], ["W", 0.3117, 0.5136, 0.0699], ["S", 0.9787, 0.181, 0.0128], ["S", 0.9776, 0.1794, 0.1257], ["W", 0.4788, 0.8474, 0.0697], ["S", 0.1457, 0.5135, 0.0131], ["S", 0.1443, 0.5141, 0.1261], ["W", 0.4785, 0.3479, 0.07], ["S", 0.1466, 0.0149, 0.0125], ["S", 0.1439, 0.0136, 0.1256], ["W", 0.6455, 0.681, 0.0702], ["S", 0.3124, 0.3477, 0.0132], ["S", 0.3107, 0.3465, 0.1264], ["W", 0.8113, 0.013, 0.0693], ["S", 0.4784, 0.6799, 0.0134], ["S", 0.4783, 0.6804, 0.1264], ["W", 0.6468, 0.1806, 0.0701], ["S", 0.3124, 0.8474, 0.0128], ["S", 0.3112, 0.8474, 0.1262], ["W", 0.812, 0.5144, 0.0699], ["S", 0.48, 0.1809, 0.0139], ["S", 0.4795, 0.1813, 0.1258], ["W", 0.9779, 0.8478, 0.0689], ["S", 0.6446, 0.5142, 0.0138], ["S", 0.6457, 0.5142, 0.1267], ["W", 0.9782, 0.3469, 0.0697], ["S", 0.6449, 0.014, 0.013], ["S", 0.6458, 0.0136, 0.1265], ["Si", 0.4247, 0.3614, 0.5074], ["O", 0.3462, 0.6981, 0.8981], ["Si", 0.9715, 0.1991, 0.266], ["Ge", 0.1583, 0.6118, 0.8803], ["O", 0.5408, 0.0712, 0.2501], ["Ge", 0.4053, 0.0996, 0.2696], ["Ge", 0.4506, 0.6531, 0.2694], ["O", 0.8643, 0.7755, 0.2471], ["O", 0.9991, 0.5566, 0.9149], ["Ge", 0.9844, 0.7148, 0.6388], ["O", 0.3868, 0.8145, 0.6919], ["Si", 0.5698, 0.6637, 0.7738], ["O", 0.9248, 0.036, 0.2563], ["O", 0.2991, 0.9743, 0.3131], ["O", 0.8153, 0.8278, 0.3396], ["Ge", 0.1341, 0.2945, 0.4724], ["O", 0.6862, 0.4942, 0.2466], ["Ge", 0.6813, 0.0436, 0.5257], ["O", 0.751, 0.6529, 0.5051], ["O", 0.1573, 0.5243, 0.6598], ["O", 0.0473, 0.2611, 0.3183], ["O", 0.9872, 0.1236, 0.8162], ["Si", 0.5511, 0.8713, 0.703], ["Ge", 0.6839, 0.1683, 0.7143], ["O", 0.2961, 0.0757, 0.2206], ["O", 0.4127, 0.4754, 0.2679], ["Si", 0.6679, 0.2962, 0.4841], ["O", 0.3247, 0.6566, 0.2308], ["O", 0.8135, 0.1987, 0.6717], ["Si", 0.8484, 0.6237, 0.2567], ["O", 0.1407, 0.7193, 0.8376], ["O", 0.9495, 0.588, 0.2238], ["Ge", 0.4361, 0.5757, 0.5795], ["O", 0.3567, 0.6805, 0.5817], ["O", 0.8444, 0.9053, 0.558], ["O", 0.1956, 0.1368, 0.3562], ["O", 0.8122, 0.0633, 0.4841], ["O", 0.6967, 0.461, 0.9097], ["O", 0.6194, 0.0026, 0.7407], ["Ge", 0.763, 0.7225, 0.5638], ["O", 0.0307, 0.8617, 0.7897], ["O", 0.4599, 0.511, 0.8935], ["Si", 0.5715, 0.1209, 0.3972], ["O", 0.1115, 0.4442, 0.4787], ["O", 0.6211, 0.7484, 0.2477], ["O", 0.4635, 0.2621, 0.2981], ["O", 0.1819, 0.6295, 0.3895], ["O", 0.6126, 0.155, 0.5168], ["O", 0.5263, 0.5123, 0.7503], ["O", 0.5494, 0.8716, 0.5086], ["O", 0.2816, 0.0079, 0.6867], ["Ge", 0.3022, 0.2627, 0.6092], ["O", 0.9898, 0.4329, 0.7496], ["O", 0.896, 0.0236, 0.6534], ["O", 0.8836, 0.6805, 0.5869], ["O", 0.8551, 0.4199, 0.8433], ["O", 0.328, 0.9266, 0.7778], ["Ge", 0.7859, 0.8707, 0.2786], ["O", 0.2711, 0.3137, 0.7956], ["Ge", 0.1369, 0.1331, 0.7904], ["Si", 0.4731, 0.8444, 0.4555], ["Ge", 0.4411, 0.3537, 0.7805], ["O", 0.0716, 0.1739, 0.5208], ["O", 0.7035, 0.2742, 0.763], ["O", 0.8259, 0.6394, 0.4112], ["O", 0.417, 0.1079, 0.4029], ["O", 0.565, 0.7476, 0.7274], ["O", 0.0531, 0.5295, 0.5653], ["Ge", 0.1772, 0.7534, 0.4272], ["O", 0.4106, 0.6964, 0.3261], ["Ge", 0.0055, 0.5026, 0.5057], ["O", 0.1972, 0.4791, 0.8592], ["O", 0.607, 0.5336, 0.3423], ["O", 0.8837, 0.6142, 0.3143], ["O", 0.5536, 0.1584, 0.676], ["O", 0.6796, 0.2569, 0.4288], ["Ge", 0.7854, 0.6607, 0.3518], ["Si", 0.8547, 0.5278, 0.884], ["Ge", 0.2783, 0.8672, 0.7186], ["O", 0.6125, 0.6653, 0.5994], ["Si", 0.373, 0.5801, 0.8666], ["O", 0.3301, 0.9525, 0.8797], ["O", 0.4572, 0.647, 0.8163], ["O", 0.1144, 0.1096, 0.7269], ["Ge", 0.3332, 0.6112, 0.3794], ["Ge", 0.5455, 0.4413, 0.287], ["O", 0.8335, 0.2197, 0.2647], ["Ge", 0.6749, 0.0927, 0.2907], ["O", 0.1407, 0.8727, 0.399], ["O", 0.1599, 0.7648, 0.621], ["O", 0.222, 0.0697, 0.8304], ["O", 0.765, 0.0949, 0.5817], ["Ge", 0.1468, 0.2624, 0.3662], ["O", 0.318, 0.8266, 0.4668], ["O", 0.3074, 0.4253, 0.6097], ["Ge", 0.1912, 0.6259, 0.6067], ["O", 0.629, 0.1516, 0.343], ["Ge", 0.8477, 0.4293, 0.7807], ["O", 0.8756, 0.6742, 0.8626], ["Ge", 0.0474, 0.5466, 0.7002], ["O", 0.8254, 0.4124, 0.5019], ["Ge", 0.9266, 0.009, 0.5072], ["Ge", 0.89, 0.7252, 0.4646], ["O", 0.4472, 0.7007, 0.4285], ["Si", 0.5377, 0.4132, 0.8877], ["O", 0.369, 0.2531, 0.553], ["O", 0.3045, 0.3201, 0.4659], ["Ge", 0.2646, 0.0295, 0.368], ["Ge", 0.0464, 0.024, 0.6719], ["O", 0.9124, 0.5468, 0.6655], ["O", 0.459, 0.519, 0.5229], ["O", 0.1183, 0.7152, 0.7253], ["Si", 0.4173, 0.1671, 0.6918], ["O", 0.552, 0.389, 0.8308], ["O", 0.8298, 0.5728, 0.7646], ["O", 0.0817, 0.2972, 0.224], ["O", 0.147, 0.1077, 0.62], ["O", 0.4331, 0.2631, 0.9142], ["O", 0.9837, 0.8428, 0.6752], ["O", 0.9748, 0.9089, 0.4691], ["O", 0.6291, 0.9236, 0.6515], ["O", 0.0455, 0.2135, 0.4193], ["O", 0.5597, 0.9783, 0.4201], ["O", 0.4114, 0.281, 0.6572], ["O", 0.2858, 0.4348, 0.377], ["O", 0.5611, 0.3574, 0.4873], ["Ge", 0.8676, 0.7164, 0.8018], ["O", 0.7272, 0.7464, 0.7968], ["Si", 0.7793, 0.0612, 0.638], ["O", 0.4307, 0.2161, 0.7476], ["O", 0.6869, 0.9492, 0.307], ["O", 0.0309, 0.6668, 0.472], ["Ge", 0.1954, 0.897, 0.8195], ["H", 0.1655, 0.3803, 0.2349], ["H", 0.3621, 0.6765, 0.1983], ["H", 0.3534, 0.1137, 0.1919], ["H", 0.0479, 0.6379, 0.2318], ["H", 0.0138, 0.2173, 0.8274], ["H", 0.3347, 0.2251, 0.9067], ["H", 0.3942, 0.053, 0.8829], ["H", 0.3806, 0.9009, 0.8831]]}, "structure_after_r2scan": {"lattice_angstrom": [[10.97, 0.0, 0.0], [-5.485, 9.5, 0.0], [0.0, 0.0, 27.613]], "sites_fractional": [["W", 0.1078, 0.677, 0.0696], ["S", 0.7753, 0.344, 0.013], ["S", 0.7757, 0.3445, 0.127], ["W", 0.2737, 0.0094, 0.0701], ["S", 0.9407, 0.6773, 0.0129], ["S", 0.9413, 0.6787, 0.126], ["W", 0.1079, 0.1771, 0.0698], ["S", 0.7743, 0.8435, 0.0125], ["S", 0.7753, 0.8445, 0.1267], ["W", 0.2747, 0.5101, 0.0698], ["S", 0.9416, 0.1775, 0.0129], ["S", 0.9404, 0.1762, 0.1264], ["W", 0.4412, 0.8444, 0.0696], ["S", 0.1089, 0.5103, 0.0131], ["S", 0.1082, 0.5106, 0.1268], ["W", 0.4416, 0.3445, 0.0699], ["S", 0.1086, 0.0109, 0.0128], ["S", 0.1065, 0.0101, 0.1267], ["W", 0.609, 0.6777, 0.0699], ["S", 0.2749, 0.3434, 0.0128], ["S", 0.2747, 0.3436, 0.1268], ["W", 0.7745, 0.0101, 0.0694], ["S", 0.4419, 0.6772, 0.0131], ["S", 0.4419, 0.6777, 0.1261], ["W", 0.6099, 0.1773, 0.07], ["S", 0.2742, 0.8438, 0.0128], ["S", 0.2742, 0.8429, 0.1268], ["W", 0.7746, 0.5104, 0.0698], ["S", 0.4416, 0.1757, 0.0142], ["S", 0.443, 0.1782, 0.1261], ["W", 0.941, 0.8444, 0.0694], ["S", 0.6076, 0.5107, 0.0133], ["S", 0.6084, 0.5111, 0.1269], ["W", 0.9416, 0.3439, 0.0699], ["S", 0.6079, 0.0107, 0.0127], ["S", 0.6086, 0.0099, 0.1267], ["Si", 0.4397, 0.3599, 0.506], ["O", 0.3597, 0.7185, 0.8972], ["Si", 0.9776, 0.1824, 0.2671], ["Ge", 0.1725, 0.6308, 0.8795], ["O", 0.5452, 0.0626, 0.2488], ["Ge", 0.407, 0.0851, 0.2693], ["Ge", 0.4547, 0.6404, 0.2721], ["O", 0.8714, 0.7613, 0.2485], ["O", 0.0144, 0.5784, 0.9137], ["Ge", 0.993, 0.7158, 0.638], ["O", 0.4024, 0.8294, 0.6897], ["Si", 0.5833, 0.6784, 0.7735], ["O", 0.9307, 0.0187, 0.26], ["O", 0.3097, 0.9621, 0.315], ["O", 0.8126, 0.81, 0.3409], ["Ge", 0.1453, 0.2887, 0.4727], ["O", 0.6858, 0.4801, 0.2474], ["Ge", 0.6925, 0.0408, 0.5243], ["O", 0.7601, 0.6497, 0.5048], ["O", 0.1754, 0.5354, 0.6599], ["O", 0.0485, 0.2467, 0.3203], ["O", 0.9909, 0.1238, 0.8098], ["Si", 0.5662, 0.8847, 0.7014], ["Ge", 0.6998, 0.1853, 0.7116], ["O", 0.2834, 0.053, 0.2247], ["O", 0.4087, 0.459, 0.2714], ["Si", 0.6782, 0.29, 0.4817], ["O", 0.3332, 0.6603, 0.2369], ["O", 0.8265, 0.2103, 0.6686], ["Si", 0.8503, 0.6069, 0.2571], ["O", 0.1541, 0.7345, 0.8353], ["O", 0.9481, 0.5676, 0.2242], ["Ge", 0.4412, 0.5757, 0.5752], ["O", 0.3613, 0.6799, 0.5776], ["O", 0.8581, 0.903, 0.5585], ["O", 0.2041, 0.1277, 0.3576], ["O", 0.823, 0.0577, 0.4833], ["O", 0.7112, 0.4835, 0.9086], ["O", 0.6327, 0.019, 0.7377], ["Ge", 0.7692, 0.7193, 0.5632], ["O", 0.0463, 0.8762, 0.7871], ["O", 0.4746, 0.5328, 0.8934], ["Si", 0.5813, 0.1105, 0.3961], ["O", 0.1253, 0.4398, 0.4798], ["O", 0.6252, 0.7188, 0.2505], ["O", 0.4658, 0.2473, 0.2984], ["O", 0.1908, 0.6219, 0.3912], ["O", 0.6206, 0.1489, 0.5148], ["O", 0.539, 0.5262, 0.7508], ["O", 0.5619, 0.8667, 0.5092], ["O", 0.2998, 0.0225, 0.6861], ["Ge", 0.3126, 0.266, 0.6072], ["O", 0.0124, 0.4524, 0.752], ["O", 0.9135, 0.0378, 0.6521], ["O", 0.8797, 0.6681, 0.589], ["O", 0.866, 0.4373, 0.8432], ["O", 0.3451, 0.9403, 0.7775], ["Ge", 0.7889, 0.8523, 0.2792], ["O", 0.2783, 0.327, 0.7914], ["Ge", 0.1481, 0.1449, 0.7866], ["Si", 0.4821, 0.8363, 0.4566], ["Ge", 0.4509, 0.3671, 0.7809], ["O", 0.082, 0.1687, 0.5215], ["O", 0.7258, 0.2908, 0.7609], ["O", 0.8351, 0.6287, 0.4116], ["O", 0.4282, 0.1001, 0.4032], ["O", 0.579, 0.762, 0.7268], ["O", 0.0576, 0.521, 0.5653], ["Ge", 0.1883, 0.7479, 0.4282], ["O", 0.4244, 0.6861, 0.3301], ["Ge", 0.0149, 0.4958, 0.505], ["O", 0.2123, 0.4989, 0.8581], ["O", 0.6084, 0.5135, 0.3445], ["O", 0.8841, 0.5959, 0.3149], ["O", 0.5709, 0.1824, 0.6745], ["O", 0.6913, 0.248, 0.427], ["Ge", 0.7866, 0.6437, 0.3521], ["Si", 0.8688, 0.548, 0.8837], ["Ge", 0.2967, 0.8826, 0.7183], ["O", 0.6156, 0.6669, 0.5968], ["Si", 0.3874, 0.6007, 0.8663], ["O", 0.33, 0.9708, 0.8805], ["O", 0.472, 0.665, 0.8158], ["O", 0.1309, 0.1202, 0.723], ["Ge", 0.3405, 0.6001, 0.3821], ["Ge", 0.5461, 0.4272, 0.2881], ["O", 0.8405, 0.2039, 0.2636], ["Ge", 0.6791, 0.0787, 0.2885], ["O", 0.1511, 0.8666, 0.4004], ["O", 0.1657, 0.766, 0.6168], ["O", 0.2369, 0.0869, 0.826], ["O", 0.7805, 0.0999, 0.5794], ["Ge", 0.1514, 0.2503, 0.3671], ["O", 0.3281, 0.8207, 0.4684], ["O", 0.3085, 0.4239, 0.6039], ["Ge", 0.198, 0.6264, 0.6048], ["O", 0.6379, 0.1376, 0.342], ["Ge", 0.8653, 0.4467, 0.7807], ["O", 0.8915, 0.6942, 0.8612], ["Ge", 0.0681, 0.5596, 0.7011], ["O", 0.8353, 0.4049, 0.5005], ["Ge", 0.9377, 0.0043, 0.5068], ["Ge", 0.8992, 0.7193, 0.464], ["O", 0.4531, 0.6894, 0.4316], ["Si", 0.5499, 0.433, 0.8885], ["O", 0.3915, 0.2584, 0.5536], ["O", 0.3139, 0.3106, 0.4665], ["Ge", 0.2752, 0.0218, 0.3685], ["Ge", 0.0605, 0.0302, 0.6692], ["O", 0.9285, 0.5517, 0.6668], ["O", 0.4716, 0.5184, 0.5199], ["O", 0.1353, 0.7314, 0.7226], ["Si", 0.4318, 0.1842, 0.6919], ["O", 0.5588, 0.4011, 0.8317], ["O", 0.8446, 0.5878, 0.7635], ["O", 0.0919, 0.2787, 0.2263], ["O", 0.1611, 0.1066, 0.6167], ["O", 0.4434, 0.2836, 0.9146], ["O", 0.994, 0.8486, 0.6723], ["O", 0.9847, 0.903, 0.469], ["O", 0.6454, 0.9337, 0.6499], ["O", 0.0525, 0.2021, 0.421], ["O", 0.5678, 0.9681, 0.4203], ["O", 0.4162, 0.294, 0.6578], ["O", 0.2875, 0.4223, 0.3806], ["O", 0.574, 0.354, 0.485], ["Ge", 0.8829, 0.7326, 0.8003], ["O", 0.7421, 0.7619, 0.7952], ["Si", 0.7948, 0.0716, 0.6361], ["O", 0.4479, 0.2329, 0.7476], ["O", 0.682, 0.929, 0.3027], ["O", 0.041, 0.6609, 0.4728], ["Ge", 0.2108, 0.9135, 0.8185], ["H", 0.1877, 0.3373, 0.2371], ["H", 0.3618, 0.6734, 0.2032], ["H", 0.3282, 0.0989, 0.1946], ["H", 0.0451, 0.606, 0.2335], ["H", 0.0108, 0.2081, 0.8273], ["H", 0.3665, 0.2791, 0.933], ["H", 0.3758, 0.0709, 0.8885], ["H", 0.3924, 0.933, 0.8865]]}, "definitions": "The barrier for holes is the channel's valence edge less the insulator's, and that for electrons is the insulator's conduction edge less the channel's. By our own rule, the glass's valence edge passes over one filled level for every 20 anions, which in oxides usually puts it 0.2 to 0.7 eV under the highest, and with nitrogen can put it further. Its conduction edge passes over up to as many empty levels that are spread over fewer than ten atoms.", "run_times": ["r²SCAN and HSE06 on the channel in our DFT code, 2 runs (3 to 12 atoms): 22 to 28 s each on 16 vCPUs (AMD EPYC, Intel Xeon).", "melt, quench and vibrations of the glass with PET-MAD, 6 runs (111 atoms): 1,515 to 1,641 s each on 4 vCPUs (AMD EPYC).", "r²SCAN relaxation of the glass in our DFT code, 6 runs (111 atoms): 100 to 684 s each on 16 vCPUs (AMD EPYC).", "levels of the glass in our DFT code, once with HSE06 and twice with dielectric-dependent PBE0, 6 runs (111 atoms): 326 to 715 s each on 16 vCPUs (AMD EPYC, Intel Xeon).", "melt and quench of the film with PET-MAD, 16 runs (141 atoms): 900 to 4,262 s each on 4 vCPUs (AMD EPYC, Intel Xeon).", "relaxation of the sheet on the film with PET-MAD and D3, 16 runs (177 atoms): 357 to 1,102 s each on 4 vCPUs (AMD EPYC, Intel Xeon).", "r²SCAN+rVV10 relaxation of the stack in our DFT code, 16 runs (177 atoms): 71 to 198 s each on 16 vCPUs (AMD EPYC, Intel Xeon)."]}